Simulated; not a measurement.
{"formula": "CsAsF4", "space_group": "P2_1", "property": "spin–orbit splittings at the band edges", "method": {"name": "r²SCAN with spin–orbit coupling", "program": "dft", "known_error": "In our tests on 11 semiconductors with no atom heavier than tellurium, r²SCAN's split-off energies were typically 5% under the measured ones (in Carrier and Wei, arXiv:cond-mat/0403409), while its gaps are usually too narrow, and its spin splittings have had only one test against measurement (Sakano et al., arXiv:1205.3005)."}, "notes": ["The bands, and so the gap, were made self-consistent with spin–orbit coupling, with no atom moved.", "Coordinates of k are in the reciprocal axes of the conventional cell.", "The remaining notes are on the crystal's structure and ground state.", "The gap of a halide in r²SCAN is typically 25 to 35% too narrow, by our tests."], "values": {"r²SCAN_gap_without_the_coupling_eV": 5.23, "r²SCAN_gap_with_the_coupling_eV": 5.22, "valence_top_at": "near k = (0.33, 0.33, 0.08)", "conduction_bottom_at": "near k = (0, 0.4, 0.5)", "valence_spin_splitting_meV": 7, "conduction_spin_splitting_meV": 10}, "structure": {"cell": {"a": 6.611, "b": 4.809, "c": 8.495, "beta": 111.87}, "sites": [["Cs", "2a", 0.0985, 0, 0.282], ["As", "2a", 0.4565, 1.0081, 0.8086], ["F", "2a", 0.1544, -0.0049, 0.6623], ["F", "2a", 0.233, 0.4756, 0.0892], ["F", "2a", 0.4529, 0.6437, 0.7804], ["F", "2a", 0.4963, 0.586, 0.3769]], "relaxed_in": "r²SCAN", "starting_structure": "a measured one from the Crystallography Open Database"}, "ground_state": {"method": "r²SCAN", "program": "dft", "energy_above_hull_meV_per_atom": 0, "magnetic_order": "none"}, "notes_on_the_results": {"notes": ["Without the coupling, neither edge is a threefold level that lies clear of the other bands, so no split-off energy is given.", "Spins at the valence edge: the band's two branches lie 6.7 meV apart. The edge is a valley away from the k-points at which time reversal makes them meet, so it has no linear coefficient.", "Spins at the conduction edge: the band's two branches lie 9.8 meV apart. The edge lies 0.136 Å⁻¹ from the zone-boundary point k = (0, 0.5, 0.5), where time reversal makes them meet, and 104 meV lower than the band there. That is more than the splitting, so the edge has been moved by something else, and no linear coefficient describes it."]}, "run_times": {"this_property": ["r²SCAN+SOC single point with band energies (12 atoms, 36 k-points, with a search for the band edges over many further k-points): 45 s on 16 vCPUs (AMD EPYC)."]}}